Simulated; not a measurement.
{"formula": "Cu2MgF8", "space_group": "P2_1/c", "property": "spin–orbit splittings at the band edges", "method": {"name": "r²SCAN with spin–orbit coupling", "program": "dft", "known_error": "In our tests on 11 semiconductors with no atom heavier than tellurium, r²SCAN's split-off energies were typically 5% under the measured ones (in Carrier and Wei, arXiv:cond-mat/0403409), while its gaps are usually too narrow, and its spin splittings have had only one test against measurement (Sakano et al., arXiv:1205.3005)."}, "notes": ["The bands, and so the gap, were made self-consistent with spin–orbit coupling, with no atom moved.", "The crystal has an inversion, which with time reversal keeps every level twofold, so no band's spins are split.", "Coordinates of k are in the reciprocal axes of the conventional cell.", "The remaining notes are on the crystal's structure and ground state.", "In our tests on oxides and fluorides of Cu or Ag that is beyond divalent, the gap in r²SCAN was typically 45 to 65% narrower than HSE06's, which may itself be too wide."], "caution": "The crystal's structure or ground state is in some doubt; see the notes after the results.", "values": {"r²SCAN_gap_without_the_coupling_eV": 1.16, "r²SCAN_gap_with_the_coupling_eV": 1.16, "valence_top_at": "near k = (0.5, 0.46, 0)", "conduction_bottom_at": "zone-boundary point k = (0.5, 0, 0)", "valence_spin_splitting_meV": 0, "valence_spin_splitting_coefficient_α_eV_Å": 0, "conduction_spin_splitting_meV": 0, "conduction_spin_splitting_coefficient_α_eV_Å": 0}, "structure": {"cell": {"a": 5.276, "b": 4.951, "c": 10.578, "beta": 108.86}, "sites": [["Cu", "4e", 0.3718, 0.2399, 0.3153], ["Mg", "2a", 0, 0, 0], ["F", "4e", 0.0861, 0.1994, 0.1735], ["F", "4e", 0.1711, 0.2234, 0.4199], ["F", "4e", 0.3404, 0.7127, 0.5447], ["F", "4e", 0.4288, 0.7468, 0.288]], "relaxed_in": "r²SCAN", "starting_structure": "a guess, made by putting other elements into another crystal's structure, and relaxing or resizing it with learned potentials"}, "ground_state": {"method": "r²SCAN", "program": "dft", "energy_above_hull_meV_per_atom": 103, "magnetic_order": "none"}, "notes_on_the_results": {"notes": ["Without the coupling, neither edge is a threefold level that lies clear of the other bands, so no split-off energy is given.", "The remaining notes are on the crystal's structure and ground state.", "Learned potentials relaxed some other structures of this formula and put them higher, and DFT didn't calculate them, so one may still be lower."]}, "run_times": {"this_property": ["r²SCAN+SOC single point with band energies (22 atoms, 40 k-points, with a search for the band edges over many further k-points): 15 s on 16 vCPUs (AMD EPYC)."]}}